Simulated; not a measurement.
{"formula": "Sr2NiF6", "space_group": "P4_2/mnm", "property": "band gap", "method": {"name": "HSE06, without phonons or spin–orbit coupling", "program": "dft", "known_error": "In our tests on 44 magnetic insulators of 3d metals, HSE06 missed the measured gap, mostly an edge of absorption, by 0.7 eV on average, and was usually too wide."}, "notes": ["The least direct gap is taken within one spin.", "Excitations within a partly filled d shell can absorb light far below this gap.", "The remaining notes are on the crystal's structure and ground state.", "r²SCAN+U can choose the wrong magnetic order, or give one to a crystal that really has none."], "caution": "The crystal's structure or ground state is in some doubt; see the notes after the results.", "values": {"band_gap_eV": 6.42, "gap_type": "indirect", "valence_top_at": "M", "conduction_bottom_at": "Γ", "least_direct_gap_eV": 6.47, "least_direct_gap_at": "Γ", "sizes_of_the_largest_moments_within_atomic_spheres_μB": {"Ni": 1.77}}, "structure": {"cell": {"a": 5.235, "c": 10.658}, "sites": [["Sr", "4e", 0, 0, 0.3346], ["Ni", "2a", 0, 0, 0], ["F", "4f", 0.2742, 0.2742, 0], ["F", "8j", 0.3202, 0.3202, 0.3554]], "relaxed_in": "r²SCAN+U (U = 2.4 eV on Ni)", "starting_structure": "a calculated one from the Alexandria database"}, "ground_state": {"method": "r²SCAN+U", "program": "dft", "energy_above_hull_meV_per_atom": 118, "band_gap_eV": 5.43, "magnetic_order": "ferromagnetic", "kind_of_order_is_decided_in_this_method": false}, "notes_on_the_results": {"notes": ["Both edges belong to the minority spin.", "The remaining notes are on the crystal's structure and ground state.", "The magnetic order is undecided, since the lowest states are too close to rank with confidence."]}, "run_times": {"this_property": ["HSE06 single point with band energies (18 atoms, 16 k-points, bands at 5 k-points, spin-polarised): 26 s on 16 vCPUs (AMD EPYC)."]}}